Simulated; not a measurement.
{"formula": "CuSnIrS4", "space_group": "Imma", "property": "phonon spectrum", "method": {"name": "harmonic phonons by finite displacements in r²SCAN", "program": "The DFT code for the forces and phonopy 4.13 for the interpolation, with our own scripts for the force constants and sums", "known_error": "In our tests of r²SCAN on insulators without moments, the highest optical frequency at Γ, without any longitudinal shift, was typically 1.3% from the measured one (91 crystals) and the entropy at 298 K 1.2% (62), with nine in ten within about 6 and 4%, but one soft polar mode was 30% too low."}, "notes": ["The force constants are from frozen waves at 5 distinct wavevectors, on a superlattice that is at least 14 Å across.", "The LO–TO splitting is from Born charges and ε∞ found by perturbation theory with r²SCAN.", "The optical frequencies at Γ are without the shift of the longitudinal modes.", "The sums over the modes are given whether or not the crystal survives to each temperature, and leave out anharmonicity and thermal expansion.", "An instability between the calculated wavevectors could be missed, as could a weak one to a uniform strain.", "The Debye temperature is that of a Debye spectrum with the same mean frequency, and can lie far from the usual one, which rests on the sound waves.", "The dispersion's lines are in the reciprocal axes of the conventional cell, and run from Γ up to the wave that doubles the primitive cell. A point with * is interpolated, which is least sure for the lowest branches, and can make a real mode imaginary. At ζ = 0 the longitudinal modes have their shift for that direction.", "Wavevectors q are in the reciprocal axes of the conventional cell.", "The values leave out spin–orbit coupling.", "The remaining notes are on the crystal's structure and ground state.", "r²SCAN puts Cu's and Ag's filled d levels too high, so such a compound's gap is typically 0.6 to 1.1 eV too narrow, and can close."], "structure": {"cell": {"a": 7.199, "b": 7.225, "c": 10.12}, "sites": [["Cu", "4e", 0, 0.25, 0.6223], ["Sn", "4c", 0.25, 0.25, 0.25], ["Ir", "4a", 0, 0, 0], ["S", "8h", 0, 0.0011, 0.7647], ["S", "8i", 0.2207, 0.25, 0.0003]], "relaxed_in": "r²SCAN", "starting_structure": "a calculated one from the Alexandria database"}, "values": {"has_imaginary_modes": false, "highest_frequency_cm-1": 389, "optical_frequencies_at_gamma_cm-1": [80, 84, 88, 89, 100, 103, 105, 113, 116, 143, 143, 157, 172, 172, 215, 234, 266, 267, 282, 288, 290, 290, 291, 291, 293, 294, 300, 312, 314, 315, 323, 334, 340, 346, 350, 357, 360, 383, 388], "highest_longitudinal_frequency_at_gamma_cm-1": 389, "frequencies_at_zone_boundary_cm-1": {"q = (0, 1/2, 1/2)": [56, 63, 76, 78, 87, 88, 98, 105, 108, 115, 120, 130, 134, 138, 151, 151, 157, 195, 250, 251, 263, 265, 271, 288, 296, 303, 303, 310, 311, 315, 319, 321, 326, 327, 331, 337, 344, 347, 353, 365, 365, 381], "q = (1/2, 0, 1/2)": [57, 58, 79, 80, 91, 94, 95, 98, 106, 113, 124, 127, 137, 145, 158, 158, 162, 196, 269, 272, 273, 275, 287, 295, 296, 300, 301, 304, 308, 310, 311, 312, 313, 320, 327, 330, 340, 343, 343, 362, 375, 380], "q = (0, 0, 1)": [63, 75, 79, 88, 89, 90, 100, 104, 113, 116, 126, 130, 131, 142, 144, 146, 181, 187, 250, 258, 281, 288, 288, 290, 291, 293, 305, 305, 310, 311, 318, 320, 323, 328, 331, 334, 339, 341, 343, 351, 368, 371], "q = (1/2, 1/2, 0)": [76, 76, 81, 81, 94, 94, 101, 101, 125, 125, 129, 129, 132, 132, 139, 139, 175, 175, 266, 266, 273, 273, 283, 283, 294, 294, 299, 299, 310, 310, 319, 319, 328, 328, 334, 334, 346, 346, 356, 356, 369, 369]}, "dispersion_cm-1": {"(ζ, 0, 0)": {"ζ = 0": [0, 0, 0, 80, 87, 89, 89, 99, 103, 105, 113, 116, 143, 143, 165, 171, 171, 215, 234, 266, 279, 288, 289, 290, 290, 291, 291, 293, 294, 300, 312, 314, 315, 323, 334, 340, 346, 350, 359, 360, 383, 388], "ζ = 1/2*": [55, 62, 78, 87, 91, 92, 98, 103, 103, 118, 119, 121, 128, 151, 157, 158, 167, 196, 263, 272, 286, 287, 290, 290, 296, 297, 298, 302, 303, 306, 308, 308, 317, 322, 327, 330, 337, 346, 354, 355, 376, 378], "ζ = 1": [63, 75, 79, 88, 89, 90, 100, 104, 113, 116, 126, 130, 131, 142, 144, 146, 181, 187, 250, 258, 281, 288, 288, 290, 291, 293, 305, 305, 310, 311, 318, 320, 323, 328, 331, 334, 339, 341, 343, 351, 368, 371]}, "(0, ζ, 0)": {"ζ = 0": [0, 0, 0, 80, 84, 88, 89, 101, 103, 105, 114, 116, 143, 143, 157, 172, 174, 215, 234, 266, 267, 282, 289, 290, 290, 291, 291, 293, 294, 300, 312, 315, 315, 323, 334, 346, 348, 350, 357, 360, 383, 388], "ζ = 1/2*": [55, 68, 76, 82, 89, 92, 98, 103, 108, 114, 119, 122, 132, 134, 150, 151, 166, 195, 243, 262, 264, 265, 285, 285, 285, 301, 301, 307, 314, 314, 318, 320, 322, 329, 338, 340, 340, 348, 351, 364, 372, 374], "ζ = 1": [63, 75, 79, 88, 89, 90, 100, 104, 113, 116, 126, 130, 131, 142, 144, 146, 181, 187, 250, 258, 281, 288, 288, 290, 291, 293, 305, 305, 310, 311, 318, 320, 323, 328, 331, 334, 339, 341, 343, 351, 368, 371]}, "(0, 0, ζ)": {"ζ = 0": [0, 0, 0, 80, 84, 88, 89, 99, 103, 105, 113, 116, 143, 148, 157, 171, 173, 222, 234, 266, 267, 282, 288, 290, 290, 291, 293, 294, 294, 300, 312, 314, 315, 323, 334, 340, 346, 351, 357, 360, 383, 389], "ζ = 1/2*": [44, 49, 77, 78, 85, 88, 98, 101, 102, 105, 113, 122, 142, 143, 148, 164, 174, 208, 244, 254, 280, 282, 284, 287, 290, 294, 298, 300, 309, 312, 312, 315, 316, 324, 330, 336, 343, 350, 351, 355, 375, 384], "ζ = 1": [63, 75, 79, 88, 89, 90, 100, 104, 113, 116, 126, 130, 131, 142, 144, 146, 181, 187, 250, 258, 281, 288, 288, 290, 291, 293, 305, 305, 310, 311, 318, 320, 323, 328, 331, 334, 339, 341, 343, 351, 368, 371]}}, "density_of_states": {"bin_width_cm-1": 20, "percent_of_modes": [0, 0, 2, 4, 10, 9, 6, 6, 3, 2, 1, 0, 2, 8, 10, 14, 9, 8, 5, 1]}, "mean_frequency_cm-1": 229, "mean_frequency_by_element_cm-1": {"Cu": 109, "Sn": 148, "Ir": 154, "S": 298}, "debye_temperature_of_the_mean_frequency_K": 439, "widest_gap_cm-1": 12, "branch_groups": [{"branches": 18, "range_cm-1": [0, 222], "kinetic_energy_percent": {"Cu": 33, "Sn": 29, "Ir": 28, "S": 11}}, {"branches": 24, "range_cm-1": [234, 389], "kinetic_energy_percent": {"S": 92}}], "zero_point_energy_meV_per_atom": 42.6, "vibrational_free_energy_meV_per_atom": {"50 K": 42, "100 K": 40, "200 K": 25, "298 K": 1, "600 K": -113, "1000 K": -322}, "vibrational_entropy_J_per_K_mol_atoms": {"50 K": 2.4, "100 K": 8.0, "200 K": 19.1, "298 K": 27.4, "600 K": 43.8, "1000 K": 56.3}, "isochoric_heat_capacity_J_per_K_mol_atoms": {"50 K": 5.0, "100 K": 11.8, "200 K": 19.5, "298 K": 22.2, "600 K": 24.2, "1000 K": 24.7}, "isochoric_specific_heat_at_298_K_J_per_g_K": 0.309, "mean_on_site_force_constant_N_per_m": {"Cu": 51, "Sn": 197, "Ir": 328, "S": 176}, "rms_displacement_along_one_axis_at_298_K_Å": {"Cu": 0.111, "Sn": 0.077, "Ir": 0.06, "S": 0.073}, "rms_displacement_along_one_axis_at_0_K_Å": {"Cu": 0.051, "Sn": 0.035, "Ir": 0.027, "S": 0.045}, "rms_displacement_by_axis_at_298_K_Å": {"Cu": {"a": 0.125, "b": 0.099, "c": 0.108}, "Sn": {"a": 0.075, "b": 0.083, "c": 0.074}, "Ir": {"a": 0.062, "b": 0.057, "c": 0.06}, "S": {"a": 0.076, "b": 0.072, "c": 0.072}}}, "ground_state": {"method": "r²SCAN", "program": "dft", "energy_above_hull_meV_per_atom": 0, "magnetic_order": "none"}, "notes_on_the_results": {"notes": ["The zone's boundary is listed only where a wave doubles the cell. The softest mode there has 56% of its kinetic energy on Sn, 21% on S, 12% on Cu and 11% on Ir, and moves the atoms mostly along a. Sn moves furthest."]}, "run_times": {"this_property": ["r²SCAN single point (14 atoms, 6×6×6 k-mesh): 29 s on 4 vCPUs (AMD EPYC).", "r²SCAN single point, 64 runs: from 19 s (14 atoms, 6×6×6 k-mesh) to 58 s (28 atoms, 108 k-points) on 16 vCPUs, summing to 42 min.", "r²SCAN DFPT permittivity and Born charges with their ground state (14 atoms, 108 k-points, further k-points of its own for the field's response): 48 s on 16 vCPUs (AMD EPYC).", "phonopy, phonon spectrum and thermal properties from given force constants (14 atoms): 5 s on 4 vCPUs (AMD EPYC).", "phonopy, phonon density of states from given force constants (14 atoms): 3 s on 4 vCPUs (AMD EPYC).", "phonopy, phonon dispersion from given force constants (14 atoms): 1 s on 4 vCPUs (AMD EPYC).", "Together these used 11 vCPU-hours."]}}